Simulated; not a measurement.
{"formula": "K2Cu2NpS4", "space_group": "C2/m", "property": "effective masses", "method": {"name": "r²SCAN without spin–orbit coupling or phonons, as the bare bands' conductivity masses, averaged over each edge's carriers at 300 K", "program": "The DFT code and BoltzTraP2 26.3.1", "known_error": "We have no test on magnets or on bands as narrow as its electrons', whose masses depend strongly on the functional, and whose real carriers often hop as small polarons."}, "notes": ["A carrier's mass is the harmonic mean over directions.", "The distance to the next band is the least at one k-point, among the states within 0.1 eV of the edge.", "A density-of-states mass is that of one band with both spins which would hold as many carriers.", "The moments are held in their order, which a real crystal may have lost at 300 K. Another order, even of nearly the same energy, can halve or double a heavy mass.", "Values are capped at 50 mₑ. A heavier mass is only rough, and the interpolation's noise can make it far too light.", "In reality an actinide's 5f bands are much changed by spin–orbit coupling and by correlation, which are left out, so the figures for any edge that is made of them are only a rough guide.", "Coordinates of k are in the reciprocal axes of the conventional cell.", "The remaining notes are on the crystal's structure and ground state.", "A partly filled 5f shell has several states in r²SCAN, and a calculation can end in one that is up to 0.1 eV per atom above the lowest, with another gap and another ranking of the magnetic orders.", "The ground state's moments on neptunium are the spins alone, without the orbital moments that spin–orbit coupling brings. The real moments on neptunium, and their order, may be quite different, or they may vanish.", "r²SCAN puts the filled 5f levels of neptunium too high and the empty ones too low, so the real gap may be much wider than r²SCAN's.", "r²SCAN can choose the wrong magnetic order, or give one to a crystal that really has none."], "caution": "Some of these results are doubtful; see the notes after them.", "values": {"electron_mass_mₑ": 4.1, "electron_masses_by_direction_mₑ": {"along a": 2.5, "along b": 3.5, "normal to the ab plane": 19}, "electron_density_of_states_mass_mₑ": 2.8, "effective_density_of_conduction_states_at_300_K_per_cm3": 1.2e+20, "conduction_bottom_at": "zone-boundary point k = (1, 0, 0)", "distance_to_the_next_conduction_band_of_its_spin_eV": 0.01, "distance_to_the_conduction_bottom_of_the_other_spin_eV": 0.74, "hole_mass_mₑ": 1.1, "hole_masses_by_direction_mₑ": {"along b": 0.44, "along a": 2.5, "normal to the ab plane": "over 50"}, "hole_density_of_states_mass_mₑ": 1.9, "effective_density_of_valence_states_at_300_K_per_cm3": 6.6e+19, "valence_top_at": "Γ", "distance_to_the_next_valence_band_of_its_spin_eV": 0.36, "distance_to_the_valence_top_of_the_other_spin_eV": 0.13}, "structure": {"cell": {"a": 14.307, "b": 3.946, "c": 7.553, "beta": 109.97}, "sites": [["K", "4i", 0.1361, 0, 0.5631], ["Cu", "4i", 0.3186, 0, 0.0135], ["Np", "2a", 0, 0, 0], ["S", "4i", 0.1997, 0, 0.1716], ["S", "4i", 0.478, 0, 0.2329]], "relaxed_in": "r²SCAN", "starting_structure": "a calculated one from the Alexandria database"}, "ground_state": {"method": "r²SCAN", "program": "dft", "energy_above_hull_meV_per_atom": 0, "magnetic_order": "ferromagnetic", "kind_of_order_is_decided_in_this_method": false}, "notes_on_the_results": {"notes": ["Holes, whose edge lies at Γ: 0.44 mₑ along b, 2.52 along a and 600 normal to the ab plane, with a harmonic mean of 1.12. Their density-of-states mass, that of one band with both spins which would hold as many carriers as all their valleys do, is 1.91 mₑ. At the edge's own wavevector, the next band of its spin lies 0.47 eV lower. Among the states within 0.1 eV of the edge, that vertical distance falls to about 0.36 eV. The other spin's edge lies about 0.13 eV lower.", "The gap of these bands, 0.54 eV, is well under HSE06's, 1.48, so their edges may be other states than the real ones, or have other shapes.", "The remaining notes are on the crystal's structure and ground state.", "The magnetic order is undecided, since the lowest states are too close to rank with confidence."]}, "run_times": {"this_property": ["r²SCAN single point with band energies, 5 runs (9 atoms, 240 k-points, spin-polarised): from 69 s (bands at 320 k-points) to 99 s (bands at 293 k-points) on 16 vCPUs (Intel Xeon), summing to 7.0 min.", "BoltzTraP2, band interpolation and Boltzmann transport (9 atoms, 6 bands, 595 irreducible k-points): 5 s on 4 vCPUs (AMD EPYC).", "Together these used 1.9 vCPU-hours."]}}